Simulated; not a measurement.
{"formula": "YSc2Cu", "space_group": "Cmcm", "property": "altermagnetism and spin splitting", "method": {"name": "r²SCAN", "program": "dft", "known_error": "Its classing of a given order agreed with a second analysis for all 137 antiferromagnets in our tests, so it is as sure as the calculated order and structure."}, "notes": ["In the calculated order, spins are parallel out to 3.77 Å, and opposed in all of the Y–Y pairs at 4.68 Å and in half at 5.99 Å. The real crystal's pattern can be another."], "caution": "The crystal's structure or ground state is in some doubt; see the notes after the results.", "values": {"is_altermagnet": false, "largest_spin_moment_within_a_sphere_μB": 0.13}, "structure": {"cell": {"a": 4.683, "b": 11.025, "c": 7.18}, "sites": [["Y", "4c", 0, 0.0526, 0.25], ["Sc", "8f", 0, 0.345, 0.038], ["Cu", "4c", 0, 0.7942, 0.25]], "relaxed_in": "r²SCAN", "starting_structure": "a calculated one from the Alexandria database"}, "ground_state": {"method": "r²SCAN", "program": "dft", "energy_above_hull_meV_per_atom": 39, "magnetic_order": "antiferromagnetic"}, "notes_on_the_results": {"notes": ["It isn't an altermagnet, since a translation takes one spin's atoms to the other's, which makes the two spins' bands the same at every k-point. None of the orders that were searched is one.", "The remaining notes are on the crystal's structure and ground state.", "Only some starts reach its moments, and DFT often gives such a metal moments that the real one lacks, so this one's may not be real."]}}